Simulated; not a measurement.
{"material": "4 layers of MoSe₂, stacked as AbA BcB CbC AcA", "series": ["4 layers of MoSe₂: the stacking changes"], "method": "Plane-wave PAW DFT in VASP, with static nuclei and a dipole correction, for a free-standing stack. It's relaxed in r²SCAN+rVV10 at 380 eV and 12×12 k-points, and again in each of rev-vdW-DF2, optB86b-vdW and LDA, on that method's own lattice. The lattice is the lone layer's. HSE06-D3(BJ) gives single points on the r²SCAN+rVV10 structures, at 350 eV and 6×6 k-points. Levels are generalised Kohn–Sham ones, on the mesh and the lines of symmetry, or for HSE06 on its mesh and at the main method's edges and valleys. Spin–orbit coupling is left out unless it's named, and starts with spin were tried in r²SCAN+rVV10. Each layer's type of structure is assumed, and it may never have been made in that form. The stacking is chosen, and keeps its threefold symmetry. It needn't be the lowest. The FFT grids are set by hand, so that compared runs share them, and VASP warns wherever one is under its accurate size.", "definitions": "A stacking's letters are its planes' sites from the bottom, with capitals for the anions and a space between layers. Two layers are parallel if the sites run the same way from the first plane of each to its second. The binding energy is against the layers alone on the same lattice, per area of one interface, and a spacing is between the facing planes of atoms. The potential's step is the electrostatic potential in the vacuum above less that below, and so is positive where the dipole points up. An electron's vacuum level is that much higher below than above. The polarisation is the dipole per area, which is ε₀ times the step. The moved electrons are those that cross the middle of a gap as the layers are put together.", "known_errors": ["Against measurements, r²SCAN+rVV10's mean absolute error, as a share of their mean, is 16% for the steps of BN's and four dichalcogenides' parallel stacks of 2 to 6 layers (chiefly Wang et al., arXiv:2108.07659, and Cao et al., arXiv:2407.20303; 14 values, mostly too low; 18% in changes between like cases, with 13 of 16 the right way; mark met); 0.3% for hexagonal layers' lattice constants, against their bulk crystals' (11 values, mostly too high; 2.2% in changes between like cases, with 53 of 53 the right way; mark met); 1.6% for the distances between layers' middles, against their bulk crystals' (13 values, mostly too high; 3.4% in changes between like cases, with 67 of 67 the right way; mark met). The marks are our own, and were set beforehand.", "r²SCAN+rVV10's steps are 10% off measured ones in bilayers and 20% in thicker stacks, for BN and dichalcogenides. It puts MoS₂'s above those of WS₂, MoSe₂ and WSe₂, where the one study of all four puts it lowest.", "The LDA has no long-range dispersion. Its binding energies in an early sample of bilayers differ from r²SCAN+rVV10's by 34% (144 cases, mostly below, and 50% at worst).", "Band edges and gaps weren't checked against measurements. These methods' gaps, HSE06's included, are usually under a free layer's quasiparticle gap."], "layers": [{"layer": "MoSe₂", "structure": "trigonal prismatic (H)", "r²SCAN+rVV10": {"own_lattice_constant_A": 3.302, "strain_percent": 0.0, "size_of_its_own_step_V": 0.0}}], "each_layer_against_the_one_below": ["parallel", "antiparallel", "parallel"], "lattice_constant_A": {"r²SCAN+rVV10": 3.302, "rev-vdW-DF2": 3.294, "optB86b-vdW": 3.291, "LDA": 3.244}, "binding_energy_meV_per_A2": {"r²SCAN+rVV10": 21.84, "LDA": 13.13}, "spacings_from_the_bottom_A": {"r²SCAN+rVV10": [3.251, 3.247, 3.251], "rev-vdW-DF2": [3.154, 3.163, 3.154], "optB86b-vdW": [3.167, 3.174, 3.167], "LDA": [3.041, 3.05, 3.041]}, "potential's_step_mV": {"r²SCAN+rVV10": 0.0, "rev-vdW-DF2": 0.0, "optB86b-vdW": 0.0, "LDA": 0.0, "HSE06-D3(BJ)": 0.0}, "methods_agree_on_its_sign": "too small to tell", "polarisation_pC_per_m": {"r²SCAN+rVV10": 0.0, "rev-vdW-DF2": 0.0, "optB86b-vdW": 0.0, "LDA": 0.0, "HSE06-D3(BJ)": 0.0}, "rise_of_the_mean_potential_at_the_atoms_from_each_layer_to_the_next_mV": {"r²SCAN+rVV10": [-40.0, 0.0, 40.0], "rev-vdW-DF2": [-42.8, 0.0, 42.8], "rev-vdW-DF2 with spin–orbit coupling": [-43.0, 0.0, 43.0], "optB86b-vdW": [-41.3, 0.0, 41.3], "LDA": [-52.1, 0.0, 52.1], "HSE06": [-38.3, 0.0, 38.3]}, "electrons_moved_up_across_each_gap_1e12_per_cm2": {"r²SCAN+rVV10": [1.41, 0.0, -1.41]}, "gap_eV": {"r²SCAN+rVV10": 1.125, "rev-vdW-DF2": 0.938, "rev-vdW-DF2 with spin–orbit coupling": 0.927, "optB86b-vdW": 0.963, "LDA": 0.849, "HSE06": 1.543}, "valence_and_conduction_edges_against_the_vacuum_above_eV": {"r²SCAN+rVV10": [-5.208, -4.083], "rev-vdW-DF2": [-5.198, -4.26], "rev-vdW-DF2 with spin–orbit coupling": [-5.181, -4.255], "optB86b-vdW": [-5.165, -4.202], "LDA": [-5.14, -4.29], "HSE06": [-5.409, -3.866]}, "their_places": {"r²SCAN+rVV10": ["Γ, with 9%, 41%, 41% and 9% on the layers from the bottom", "0.56 of the way from Γ to K, with 16%, 34%, 34% and 16% on the layers from the bottom"], "rev-vdW-DF2 with spin–orbit coupling": ["Γ, with 9%, 41%, 41% and 9% on the layers from the bottom", "0.56 of the way from Γ to K, with 16%, 34%, 34% and 16% on the layers from the bottom"], "HSE06": ["Γ, with 9%, 41%, 41% and 9% on the layers from the bottom", "0.56 of the way from Γ to K, with 16%, 34%, 34% and 16% on the layers from the bottom"]}, "r²SCAN+rVV10_structure": {"cell_A": [[2.8598, -1.6511, 0.0], [2.8598, 1.6511, 0.0], [0.0, 0.0, 37.0]], "fractional_positions": {"Se": "0.0000 0.0000 0.1887; 0.0000 0.0000 0.2784; 0.3333 0.3333 0.3663; 0.3333 0.3333 0.4561; 0.6667 0.6667 0.5439; 0.6667 0.6667 0.6337; 0.0000 0.0000 0.7216; 0.0000 0.0000 0.8113", "Mo": "0.3333 0.3333 0.2335; 0.6667 0.6667 0.4112; 0.3333 0.3333 0.5888; 0.6667 0.6667 0.7665"}}, "run_times": ["r²SCAN+rVV10 relaxation in VASP, 3 runs (3 atoms): 43 to 107 s each on 8 vCPUs (AMD EPYC).", "r²SCAN+rVV10 relaxation in VASP (12 atoms): 586 s on 16 vCPUs (AMD EPYC).", "r²SCAN+rVV10 single point and bands in VASP (12 atoms): 158 s on 32 vCPUs (AMD EPYC).", "rev-vdW-DF2 relaxation in VASP, 3 runs (3 to 12 atoms): 55 to 495 s each on 8 vCPUs (AMD EPYC).", "rev-vdW-DF2 single point and bands in VASP (12 atoms): 180 s on 16 vCPUs (AMD EPYC).", "rev-vdW-DF2 single point and bands with spin–orbit coupling in VASP (12 atoms): 580 s on 32 vCPUs (AMD EPYC).", "optB86b-vdW relaxation in VASP, 3 runs (3 to 12 atoms): 57 to 534 s each on 8 vCPUs (AMD EPYC).", "optB86b-vdW single point and bands in VASP (12 atoms): 158 s on 16 vCPUs (AMD EPYC).", "LDA relaxation in VASP, 3 runs (3 to 12 atoms): 30 to 346 s each on 8 vCPUs (AMD EPYC).", "LDA single point and bands in VASP (12 atoms): 613 s on 16 vCPUs (AMD EPYC).", "r²SCAN+rVV10 single points with spin in VASP (12 atoms): 1,045 s on 16 vCPUs (AMD EPYC).", "r²SCAN+rVV10 single points of the layers, together and alone, in VASP (12 atoms): 463 s on 16 vCPUs (AMD EPYC).", "HSE06-D3(BJ) single point in VASP (12 atoms): 648 s on 32 vCPUs (AMD EPYC)."]}